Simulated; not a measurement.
{"material": "amorphous SiO₂/largely crystalline HfO₂ with an oxide layer of 75% Pm and 25% Ce", "family": "dipole layers between amorphous silica and largely crystalline hafnia", "design": {"dopant": "Ce", "codopant": "Pm", "share": 75}, "added_cations_1e14_per_cm2": {"Ce": 1.81, "Pm": 5.44}, "method": "Learned potentials made this structure. NEP89 quenched the two films, and PET-MAD relaxed them, and then, with every mass set to 25 u, melted the middle of the stack at 5000 K, held it at 3200 K for 4.5 ps, cooled it to 1400 K in 9 ps and then to 100 K, and relaxed it. r²SCAN in our DFT code at 500 eV (PAW, Γ point, dipole correction) then relaxed it for up to 12 steps, towards 0.12 eV/Å. Atoms tagged 0 stayed where the potentials put them, and those tagged 2 moved as one body. The undoped stacks' and crystalline oxides' values were calculated beforehand in our DFT code, with the same PAW files. A threshold shift is the vacuum step of a blank, which is the same stack with a layer of HfO₂, less this stack's. The learned potential is poor for open 4f shells, so it melted La in place of Pm, and only the DFT relaxation tells the two apart. There Pm is trivalent, with its 4f electrons held in the core, so their levels are left out of the gap.", "check_against_measurements": "This method missed its check: for six elements, differences between mean shifts were 0.32 V off, where 0.25 was allowed and predicting no change gives 0.44. That supports a large change's direction, and not its size. The other quantities are unchecked. No measured shift was compared for Ce. No measured shift was compared for Pm.", "limits": "There is no silicon channel, gate metal or fixed charge, and the layer was put at the interface by hand. The potentials have no explicit long-range electrostatics. PET-MAD's energies favour large dipoles more than r²SCAN's do, so it probably exaggerates differences between layers. The slab's free faces can set its gap. The melt's height is fixed by an assumed volume for each oxide, which the added thickness mostly repeats.", "note": "This is one small glass. Its step scatters from glass to glass by 0.6 to 1.2 V, depending on the layer, so only the mean of many is a prediction. A state's shares are as our DFT code divides it among the atoms, and another division would give other shares.", "caution": "Some of these results are doubtful; see the notes after them.", "zero_of_the_shifts": "The blank only adds HfO₂ to HfO₂, which should shift nothing, yet its vacuum step lies 0.26 ± 0.05 V from that of the stack with no layer, for an unknown cause. So the zero of these shifts is unsure by about that much, and those from the blank were mostly more negative than the measured ones.", "threshold_shift_of_all_cells_V": {"mean": -0.546, "standard_error": 0.064, "cells": 127, "mean_from_the_stack_with_no_layer": -0.279}, "r2SCAN": {"vacuum_step_hafnia_less_silica_eV": -1.18, "slab_gap_eV": 1.785, "highest_filled_state_shares": {"Si": 0.0, "O": 0.93, "Hf": 0.04, "Ce": 0.02, "Pm": 0.01}, "lowest_empty_state_shares": {"Si": 0.0, "O": 0.04, "Hf": 0.0, "Ce": 0.95, "Pm": 0.0}, "threshold_shift_V": 0.02, "largest_force_left_eV_per_angstrom": 0.056, "dopants": {"Ce": {"effective_coordination_number": 6.11, "oxygen_bond_angstrom": 2.312, "share_of_its_oxygens_on_Si": 0.0, "share_of_its_oxygens_on_Hf": 0.93}, "Pm": {"effective_coordination_number": 6.06, "oxygen_bond_angstrom": 2.402, "share_of_its_oxygens_on_Si": 0.43, "share_of_its_oxygens_on_Hf": 0.63}}, "Si_O_Si_bridges": 44, "oxygens_on_one_Si": 9, "O_O_bonds": 0}, "structure_from_the_learned_potentials": {"cell_angstrom": [10.5, 10.5, 30.0], "elements": "Si Si O O Si O Si O Si Si O O O O O O Si O O Si O O Si O O O O O Si O O O O Si O O Si Si O O Si O Si Si O O Si Si O O O O O O Si O O O O O O O Si O O Si O Si Si O O Si O O O O O O Hf O Hf O O O Hf O O O O O O O Hf O O Hf O O O Hf O Hf Hf Hf Hf O Hf O Hf Hf O Hf O O O O O Hf O O Hf Hf O O Hf Hf O O O O O O O O O Hf Hf O O O Hf O Hf Hf O O Ce Pm O O O O Ce O O Pm O Pm O Pm Pm Pm O O O", "tags": "010100001110000111011110010011111110011000011100010101100011100111101110222111122111211111221222111121221221211221212112212121111211122211211112111111111111111111111", "positions_angstrom": [[4.026, 0.804, 6.356], [8.247, 3.721, 13.496], [7.85, 9.579, 5.51], [8.031, 5.95, 10.052], [6.425, 9.243, 6.268], [7.815, 1.216, 8.724], [9.622, 6.257, 6.186], [5.628, 2.714, 9.004], [4.918, 7.8, 11.322], [2.748, 2.4, 11.156], [2.28, 5.633, 12.006], [0.784, 2.546, 5.666], [5.471, 4.987, 5.717], [0.204, 5.222, 5.485], [9.85, 6.064, 7.804], [6.08, 7.647, 10.142], [6.932, 2.12, 9.711], [1.869, 9.755, 9.562], [6.724, 6.075, 7.778], [6.582, 6.283, 9.406], [10.21, 4.515, 9.919], [3.61, 3.658, 10.519], [8.735, 4.601, 10.567], [9.876, 7.841, 5.839], [8.093, 5.905, 5.676], [4.526, 9.325, 11.755], [2.8, 4.302, 5.605], [1.184, 4.244, 7.678], [9.383, 7.898, 13.883], [6.462, 1.221, 10.953], [1.582, 6.189, 9.39], [2.202, 1.77, 9.749], [7.169, 2.56, 13.07], [4.652, 3.977, 9.318], [5.559, 5.148, 9.946], [3.598, 0.368, 7.89], [8.024, 10.09, 8.634], [2.186, 6.679, 10.819], [5.284, 7.044, 12.714], [4.524, 2.376, 6.2], [1.084, 0.961, 5.969], [5.212, 10.276, 5.884], [9.383, 9.387, 6.08], [8.87, 9.542, 11.544], [8.858, 8.146, 12.344], [3.864, 1.558, 12.025], [1.238, 4.073, 6.066], [2.177, 0.593, 8.679], [4.113, 4.438, 7.857], [3.524, 10.176, 14.302], [6.049, 7.687, 5.87], [3.643, 7.251, 10.486], [2.629, 0.649, 5.488], [8.197, 9.456, 10.102], [6.821, 1.069, 12.519], [6.734, 9.429, 7.87], [9.28, 9.691, 7.685], [1.032, 0.646, 7.556], [7.894, 3.308, 10.16], [10.234, 9.18, 14.421], [1.226, 7.911, 11.318], [10.432, 10.447, 5.387], [4.257, 4.004, 6.3], [8.232, 0.196, 12.526], [9.625, 3.135, 14.1], [1.389, 9.488, 11.072], [10.383, 10.121, 11.355], [0.467, 5.274, 8.698], [3.914, 0.039, 12.732], [10.103, 6.489, 14.127], [2.203, 10.264, 12.219], [6.55, 6.152, 6.183], [5.51, 9.844, 23.801], [7.976, 8.425, 22.458], [2.96, 9.968, 23.914], [6.147, 8.531, 18.801], [6.599, 4.382, 19.316], [0.098, 1.366, 21.805], [3.009, 2.867, 16.315], [10.483, 9.996, 23.957], [9.812, 1.421, 23.604], [5.028, 3.206, 15.939], [0.293, 8.29, 21.997], [3.521, 2.722, 20.158], [9.579, 4.759, 23.471], [4.672, 6.193, 15.428], [8.937, 8.032, 17.713], [7.646, 6.462, 20.559], [8.181, 3.386, 16.827], [7.577, 2.571, 20.897], [3.072, 6.625, 23.842], [8.0, 4.573, 22.287], [2.936, 0.99, 19.18], [0.575, 3.084, 23.751], [8.445, 6.451, 23.932], [6.732, 10.029, 22.231], [5.919, 2.113, 18.484], [4.715, 0.028, 19.545], [5.469, 4.541, 21.826], [3.376, 6.553, 17.014], [5.54, 1.369, 21.995], [4.3, 8.514, 19.686], [4.215, 8.307, 23.352], [1.905, 3.08, 22.225], [6.512, 0.114, 18.366], [2.728, 8.334, 21.938], [1.616, 10.031, 22.308], [2.839, 3.903, 14.604], [4.267, 1.121, 23.605], [8.943, 9.542, 16.232], [1.44, 6.693, 20.19], [9.637, 8.1, 23.509], [0.385, 6.511, 23.813], [5.335, 8.369, 21.58], [2.805, 4.872, 21.997], [8.517, 0.713, 18.175], [5.792, 1.811, 24.613], [7.499, 6.999, 18.632], [0.122, 4.66, 21.716], [8.662, 3.031, 24.313], [6.941, 6.399, 22.414], [9.03, 1.038, 20.169], [8.051, 0.941, 22.883], [7.268, 10.486, 20.321], [4.334, 5.008, 23.506], [5.541, 2.925, 20.388], [0.515, 9.806, 17.016], [0.399, 4.054, 16.557], [1.408, 6.698, 17.422], [3.491, 3.085, 23.676], [9.856, 9.761, 19.944], [2.798, 9.193, 18.345], [9.237, 0.863, 15.475], [5.563, 6.837, 23.789], [2.745, 1.216, 22.084], [1.698, 6.535, 22.244], [6.371, 3.816, 17.283], [1.826, 10.261, 20.306], [6.023, 4.364, 24.293], [9.743, 2.889, 19.448], [2.48, 10.054, 16.255], [6.888, 5.855, 17.144], [8.479, 4.348, 20.204], [6.852, 2.878, 23.373], [4.2, 6.776, 18.784], [3.621, 0.927, 17.14], [10.095, 2.123, 16.986], [4.942, 4.733, 13.866], [6.889, 9.85, 16.519], [9.224, 5.531, 18.717], [3.15, 4.524, 17.456], [1.588, 1.417, 15.485], [0.649, 8.466, 18.976], [8.119, 8.014, 14.946], [7.426, 4.742, 14.419], [1.219, 4.733, 18.832], [1.67, 2.239, 18.142], [0.274, 0.971, 13.596], [1.486, 2.688, 12.11], [9.113, 5.561, 16.168], [5.493, 8.486, 14.773], [0.991, 4.619, 13.481], [3.559, 8.371, 16.046], [8.845, 4.54, 12.176], [5.669, 0.316, 13.322]]}, "structure_after_r2SCAN": {"cell_angstrom": [10.5, 10.5, 30.0], "elements": "Si Si O O Si O Si O Si Si O O O O O O Si O O Si O O Si O O O O O Si O O O O Si O O Si Si O O Si O Si Si O O Si Si O O O O O O Si O O O O O O O Si O O Si O Si Si O O Si O O O O O O Hf O Hf O O O Hf O O O O O O O Hf O O Hf O O O Hf O Hf Hf Hf Hf O Hf O Hf Hf O Hf O O O O O Hf O O Hf Hf O O Hf Hf O O O O O O O O O Hf Hf O O O Hf O Hf Hf O O Ce Pm O O O O Ce O O Pm O Pm O Pm Pm Pm O O O", "tags": "010100001110000111011110010011111110011000011100010101100011100111101110222111122111211111221222111121221221211221212112212121111211122211211112111111111111111111111", "positions_angstrom": [[4.026, 0.804, 6.356], [8.349, 3.75, 13.47], [7.85, 9.579, 5.51], [8.053, 5.995, 10.036], [6.425, 9.243, 6.268], [7.815, 1.216, 8.724], [9.622, 6.257, 6.186], [5.628, 2.714, 9.004], [4.947, 7.866, 11.239], [2.783, 2.431, 11.127], [2.221, 5.633, 11.961], [0.784, 2.546, 5.666], [5.471, 4.987, 5.717], [0.204, 5.222, 5.485], [9.85, 6.064, 7.804], [6.083, 7.681, 10.056], [6.956, 2.152, 9.693], [1.911, 9.732, 9.523], [6.724, 6.075, 7.778], [6.599, 6.297, 9.391], [10.225, 4.512, 9.914], [3.602, 3.697, 10.482], [8.748, 4.638, 10.54], [9.876, 7.841, 5.839], [8.093, 5.905, 5.676], [4.57, 9.415, 11.564], [2.8, 4.302, 5.605], [1.184, 4.244, 7.678], [9.595, 7.925, 13.739], [6.531, 1.277, 10.962], [1.57, 6.228, 9.361], [2.193, 1.769, 9.752], [7.251, 2.582, 13.099], [4.674, 3.993, 9.309], [5.587, 5.156, 9.954], [3.598, 0.368, 7.89], [8.024, 10.09, 8.634], [2.178, 6.693, 10.799], [5.379, 7.184, 12.652], [4.524, 2.376, 6.2], [1.084, 0.961, 5.969], [5.212, 10.276, 5.884], [9.383, 9.387, 6.08], [8.951, 9.587, 11.5], [8.976, 8.163, 12.242], [3.94, 1.596, 11.944], [1.238, 4.073, 6.066], [2.177, 0.593, 8.679], [4.113, 4.438, 7.857], [3.638, 10.202, 14.161], [6.049, 7.687, 5.87], [3.655, 7.242, 10.497], [2.629, 0.649, 5.488], [8.209, 9.473, 10.1], [6.928, 1.103, 12.506], [6.734, 9.429, 7.87], [9.28, 9.691, 7.685], [1.032, 0.646, 7.556], [7.907, 3.359, 10.095], [10.428, 9.25, 14.207], [1.257, 7.95, 11.315], [10.432, 10.447, 5.387], [4.257, 4.004, 6.3], [8.345, 0.243, 12.501], [9.769, 3.163, 13.973], [1.438, 9.51, 11.035], [10.449, 10.196, 11.287], [0.467, 5.274, 8.698], [3.991, 0.073, 12.599], [10.327, 6.519, 13.995], [2.26, 10.32, 12.155], [6.55, 6.152, 6.183], [5.791, 10.048, 23.51], [8.257, 8.629, 22.167], [3.242, 10.172, 23.623], [6.385, 8.762, 18.548], [6.875, 4.6, 19.039], [0.377, 1.587, 21.522], [3.241, 3.083, 16.09], [10.764, 10.2, 23.666], [10.093, 1.625, 23.313], [5.25, 3.43, 15.724], [0.576, 8.476, 21.704], [3.796, 2.938, 19.895], [9.86, 4.963, 23.18], [4.937, 6.413, 15.322], [9.176, 8.215, 17.534], [7.963, 6.665, 20.287], [8.49, 3.599, 16.638], [7.859, 2.784, 20.611], [3.353, 6.829, 23.551], [8.281, 4.777, 21.996], [3.165, 1.233, 18.922], [0.857, 3.288, 23.46], [8.726, 6.655, 23.641], [7.013, 10.233, 21.94], [6.209, 2.337, 18.191], [4.96, 0.274, 19.256], [5.757, 4.736, 21.538], [3.617, 6.75, 16.846], [5.821, 1.573, 21.704], [4.534, 8.766, 19.445], [4.496, 8.511, 23.061], [2.186, 3.284, 21.934], [6.765, 0.328, 18.084], [3.009, 8.538, 21.647], [1.898, 10.235, 22.017], [3.128, 4.099, 14.375], [4.548, 1.325, 23.314], [9.174, 9.661, 16.013], [1.703, 6.838, 19.905], [9.918, 8.304, 23.218], [0.666, 6.715, 23.522], [5.611, 8.593, 21.296], [3.086, 5.076, 21.706], [8.777, 0.896, 17.892], [6.074, 2.015, 24.322], [7.699, 7.224, 18.4], [0.387, 4.847, 21.416], [8.944, 3.235, 24.022], [7.222, 6.603, 22.123], [9.295, 1.255, 19.878], [8.332, 1.145, 22.592], [7.521, 10.711, 20.034], [4.616, 5.212, 23.215], [5.818, 3.129, 20.097], [0.736, 9.952, 16.774], [0.663, 4.305, 16.174], [1.623, 6.918, 17.182], [3.772, 3.289, 23.384], [10.106, 9.982, 19.726], [3.006, 9.425, 18.125], [9.444, 0.968, 15.246], [5.845, 7.041, 23.498], [3.026, 1.42, 21.792], [1.98, 6.739, 21.953], [6.659, 4.042, 16.997], [2.079, 10.477, 20.041], [6.304, 4.568, 24.002], [10.03, 3.104, 19.15], [2.7, 10.221, 16.057], [7.159, 6.068, 16.914], [8.768, 4.545, 19.923], [7.133, 3.082, 23.082], [4.478, 7.007, 18.589], [3.829, 1.151, 16.89], [10.327, 2.333, 16.653], [5.16, 4.966, 13.774], [7.104, 9.991, 16.251], [9.531, 5.722, 18.427], [3.352, 4.734, 17.247], [1.764, 1.61, 15.223], [0.886, 8.632, 18.751], [8.363, 8.024, 14.842], [7.556, 4.784, 14.419], [1.371, 4.948, 18.492], [1.895, 2.494, 17.887], [0.399, 1.029, 13.421], [1.544, 2.711, 12.119], [9.323, 5.787, 16.017], [5.69, 8.638, 14.654], [1.135, 4.586, 13.513], [3.901, 8.59, 15.983], [8.828, 4.597, 12.143], [5.777, 0.279, 13.246]]}, "notes_on_the_results": {"known_limit": "Where our DFT code holds a lanthanide's 4f shell in the core, it uses pslibrary's PAW files with an added f projector. That projector was set by agreement with VASP, so a repeat in VASP isn't wholly independent. "}, "run_times": ["melt and quench of 2 cells with the learned potential PET-MAD, 64 runs (165 atoms): 2,588 to 6,067 s each on 4 vCPUs (AMD EPYC, Intel Xeon).", "r²SCAN relaxation in our DFT code, 128 runs (165 atoms): 529 to 2,604 s each on 16 vCPUs (AMD EPYC, Intel Xeon).", "HSE06 single point in our DFT code, 4 runs (165 atoms): 817 to 1,322 s each on 16 vCPUs (AMD EPYC, Intel Xeon)."]}